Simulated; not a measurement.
{"formula": "MnRuIrSi", "space_group": "F-43m", "property": "optical response and colour of a metal", "method": {"name": "r²SCAN", "program": "dft", "known_error": "In our tests on 21 metals, its reflectance near 633 nm missed the measured one by 4 percentage points in the median, but by 19 to 28 in copper, TiN and AuAl₂, and in an earlier test by 38 in VN."}, "notes": ["The spectrum is that of independent particles, without local fields or spin–orbit coupling. The free electrons' damping isn't calculated, but taken as 0.1 eV. The transitions between bands are smeared by 0.1 eV, and their lifetimes, which would smooth peaks and dips, are left out.", "A reflectance is a flat surface's at normal incidence, and the colour is that of its mirror reflection in daylight. They and ε are means over polarisations. The film is free-standing and has that mean ε, and the sunlight is AM1.5G. The sphere is far smaller than the wavelength, and a value for a range is a mean over photon energy. The dip is the lowest clear local minimum from 390 to 750 nm, and its place is only rough.", "These are the figures of the magnetic order that is given, and can change much with that order. The plasma energy and colour can be far off if the moments are false. Its magnetic order, with its orbitals, has less symmetry than the structure, and so adds to any difference between polarisations. Domains, or warmth, would average that part out.", "The lowest plasmon is taken as the first energy at which ε₁ rises through zero with an ε₂ under 2, or under 5 if that zero is sharp. The strongest peak of energy loss can lie far higher. Over 8 eV ε₁ often grazes zero, so the plasmon can be many eV wide, and another zero could have counted. Its energy hasn't been tested against measurement.", "The remaining notes are on the crystal's structure and ground state.", "r²SCAN can give a metal moments that are too large, or that the real one lacks, and can choose the wrong order."], "caution": "The crystal's structure or ground state is in some doubt; see the notes after the results.", "values": {"unscreened_plasma_energy_of_free_electrons_eV": 3.12, "polarisation_of_plasmon_and_onset": "in the direction in which the crystal conducts best", "lowest_plasmon_eV": 20.04, "interband_onset_eV": null, "reflectance_percent": {"450 nm": 46, "550 nm": 47, "633 nm": 52, "650 nm": 53}, "permittivity_at_633_nm": {"ε1": 9.1, "ε2": 25}, "dip_in_reflectance": {"wavelength_nm": 440, "reflectance_percent": 46}, "interband_ε2": {"0.5 eV": 40, "0.75 eV": 20, "1 eV": 16, "1.25 eV": 17, "1.5 eV": 21, "2 eV": 24, "3 eV": 17, "5 eV": 13}, "colour_CIELAB": {"L*": 75, "a*": 3, "b*": 2, "C*": 4}, "sunlight_absorbed_by_an_opaque_piece_percent": 49, "daylight_through_a_10_nm_film_percent": 23, "width_of_hyperbolic_range_eV": null, "absorption_of_a_small_sphere_in_water_um2_per_um3": {"400 to 700 nm": 10, "700 to 1350 nm": 4.1}, "mean_interband_ε2_from_800_to_2500_nm": 20}, "structure": {"cell": {"a": 5.933}, "sites": [["Mn", "4a", 0, 0, 0], ["Ru", "4c", 0.25, 0.25, 0.25], ["Ir", "4d", 0.75, 0.75, 0.75], ["Si", "4b", 0.5, 0.5, 0.5]], "relaxed_in": "r²SCAN", "starting_structure": "a calculated one from the Alexandria database"}, "ground_state": {"method": "r²SCAN", "program": "dft", "energy_above_hull_meV_per_atom": 10, "magnetic_order": "antiferromagnetic"}, "notes_on_the_results": {"notes": ["The free electrons' plasma energy is 3.12 eV (3.8 at 35° from a, 3.8 at 43° from c and 0.9 at 55° from a). The plasmon is given for light polarised in the direction in which the crystal conducts best. That polarisation's ε₁ first rises through zero at 0.95 eV, but with an ε₂ of 16 that is too damped to count as a plasmon. The lowest zero that is sharp, or has little loss, is the plasmon at 20.04 eV.", "Up to 8 eV, the mean ε₂ of the transitions between bands has a local peak of 25 at 1.8 eV. For light polarised in the direction in which the crystal conducts best, the ε₂ of the transitions between bands is already over 1 at 0.3 eV, the lowest energy that is looked at, so no onset is given. A clear window, in which it stays under 1 just above the plasmon, is looked for only where the plasmon lies under 5 eV.", "At 633 nm, depending on the polarisation, the reflectance runs from 51 to 56%, a contrast of 6 points by the unrounded values.", "The absorption of a small sphere of it in water has no strong, clear peak between 0.5 and 5 eV, but rises to 41 μm² per μm³ by 5 eV. The sphere's plasmon needs ε₁ near −3.5 and a small ε₂.", "From 0.49 eV to 0.66 eV the crystal is hyperbolic: ε₁ is negative for one polarisation and positive for another, and in both larger in size than ε₂. The loss matters least at 0.60 eV, where ε is −38 + 31i at 43° from c and 32 + 26i at 55° from c. Its lower end is set by the negative ε₁, and just beyond it ε is −65 + 66i at 35° from b. Its upper end is set by the negative ε₁, and just beyond it ε is −23 + 23i at 45° from a.", "The order of its spins splits polarisations that the structure makes alike, so its contrast between polarisations and any hyperbolic range may owe something to that order, and aren't given as values.", "The remaining notes are on the crystal's structure and ground state.", "In its magnetic order, a distortion strains the crystal by up to 0.2% and shifts atoms by up to 0.03 Å, which is averaged out in the structure that is given."]}, "run_times": {"this_property": ["r²SCAN single point with independent-particle optics (16 atoms, 1,024 k-points, 232 bands, k·p interpolation between the k-points, spin-polarised): 4.4 min on 16 vCPUs (AMD EPYC)."]}}